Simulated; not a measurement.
{"formula": "Cs2CaCdCl6", "space_group": "Fm-3m", "property": "spin–orbit splittings at the band edges", "method": {"name": "r²SCAN with spin–orbit coupling", "program": "dft", "known_error": "In our tests on 11 semiconductors with no atom heavier than tellurium, r²SCAN's split-off energies were typically 5% under the measured ones (in Carrier and Wei, arXiv:cond-mat/0403409), while its gaps are usually too narrow, and its spin splittings have had only one test against measurement (Sakano et al., arXiv:1205.3005)."}, "notes": ["The bands, and so the gap, were made self-consistent with spin–orbit coupling, with no atom moved.", "The crystal has an inversion, which with time reversal keeps every level twofold, so no band's spins are split.", "The remaining notes are on the crystal's structure and ground state.", "The gap of a halide in r²SCAN+rVV10 is typically 25 to 35% too narrow, by our tests."], "values": {"r²SCAN_gap_without_the_coupling_eV": 4.87, "r²SCAN_gap_with_the_coupling_eV": 4.85, "valence_top_at": "Γ", "conduction_bottom_at": "Γ", "valence_spin_splitting_meV": 0, "valence_spin_splitting_coefficient_α_eV_Å": 0, "conduction_spin_splitting_meV": 0, "conduction_spin_splitting_coefficient_α_eV_Å": 0}, "structure": {"cell": {"a": 10.582}, "sites": [["Cs", "8c", 0.25, 0.25, 0.25], ["Ca", "4a", 0, 0, 0], ["Cd", "4b", 0.5, 0.5, 0.5], ["Cl", "24e", 0.2537, 0, 0]], "relaxed_in": "r²SCAN+rVV10", "starting_structure": "a calculated one from the Alexandria database"}, "ground_state": {"method": "r²SCAN+rVV10", "program": "dft", "energy_above_hull_meV_per_atom": 0, "magnetic_order": "none"}, "notes_on_the_results": {"notes": ["Without the coupling, the valence edge at Γ is a threefold level. With it, the second pair of levels there lies under 1 meV lower than the first, and the third 65 meV lower. The closest fit to one threefold level has a split-off energy of 65 meV. That doesn't count as a value, since without the coupling another level lies only 275 meV beyond it, and may be among those pairs.", "Without the coupling, the conduction edge isn't a threefold level that lies clear of the other bands, so it gets no split-off energy."]}, "run_times": {"this_property": ["r²SCAN single point, 2 runs (10 atoms): 4 s (3×3×3 k-mesh) and 6 s (5×5×5 k-mesh) on 4 vCPUs (Intel Xeon).", "r²SCAN single point with band energies, 2 runs (10 atoms, 3×3×3 k-mesh): 5 s (bands at 2 k-points) and 9 s (bands at 20 k-points) on 4 vCPUs (Intel Xeon).", "r²SCAN+SOC single point with band energies (10 atoms, 3×3×3 k-mesh, with a search for the band edges over many further k-points): 6 s on 16 vCPUs (AMD EPYC).", "Together these used 3.2 vCPU-minutes."]}}